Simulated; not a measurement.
{"formula": "CH3I", "space_group": "Pnma", "property": "electric field gradients and quadrupole couplings", "method": {"name": "r²SCAN+rVV10", "program": "dft", "known_error": "In our tests on 74 crystals, 83 quadrupole couplings of various elements lay typically 10% from the measured ones, and within 25% four times in five, though small ones can be far off."}, "notes": ["The gradients are for atoms at rest. Vzz is the tensor's principal value of largest size. A coupling is the size of eQVzz/h, for the isotope's tabulated quadrupole moment Q (Stone, IAEA, INDC(NDS)-0833, 2021). A site's number counts its element's sites in the structure's order.", "Spin–orbit coupling is left out, which can move the gradients at and beside I. In our tests it moved some heavy elements' by next to nothing, and Bi's in Bi₂Se₃ by over half.", "Our tests had no ²H. Where water or a CH₃, NH₃ or NH₄ group turns, a measured coupling is an average, and can be far smaller.", "The remaining notes are on the crystal's structure and ground state.", "In a crystal of molecules, the gap in r²SCAN+rVV10 was typically 35 to 45% narrower than by G₀W₀ in our tests.", "With spin–orbit coupling a gap in r²SCAN+rVV10 is usually too narrow, so it needn't be nearer the real one than the gap without."], "structure": {"cell": {"a": 4.478, "b": 6.838, "c": 9.814}, "sites": [["C", "4c", 0.1415, 0.25, 0.1076], ["H", "4c", 0.4008, 0.25, 0.4058], ["H", "8d", 0.2192, 0.1178, 0.1577], ["I", "4c", 0.3333, 0.25, 0.907]], "relaxed_in": "r²SCAN+rVV10", "starting_structure": "a calculated one from the Materials Project"}, "values": {"sites": {"C": {"Vzz_1e21_V_per_m2": 4.01, "asymmetry": 0.0}, "H1": {"Vzz_1e21_V_per_m2": 2.84, "asymmetry": 0.03, "isotope": "2H", "quadrupole_coupling_size_MHz": 0.196, "highest_NQR_line_MHz": 0.149}, "H2": {"Vzz_1e21_V_per_m2": 2.82, "asymmetry": 0.03, "isotope": "2H", "quadrupole_coupling_size_MHz": 0.195, "highest_NQR_line_MHz": 0.148}, "I": {"Vzz_1e21_V_per_m2": 103, "asymmetry": 0.04, "Vzz_axis": "towards a neighbouring C", "isotope": "127I", "quadrupole_coupling_size_MHz": 1721, "highest_NQR_line_MHz": 516}}}, "ground_state": {"method": "r²SCAN+rVV10", "program": "dft", "energy_above_hull_meV_per_atom": 83, "magnetic_order": "none"}, "notes_on_the_results": {"notes": ["Among the atoms of I, Vzz lies along 2 different directions.", "By Löwdin's projections, I's p orbital along the axis of Vzz holds 1.14 electrons, and the two across it 1.95 each on average. These counts move charge from anions to cations, so they compare only between sites with like neighbours, and to about 0.03 electron. In our tests such counts followed large changes of a gradient, but not always those of about 10%."]}, "run_times": {"this_property": ["r²SCAN+rVV10 single point with electric field gradients (20 atoms, 120 k-points): 9 s on 16 vCPUs (Intel Xeon).", "r²SCAN+rVV10 single point (20 atoms, 120 k-points): 10 s on 16 vCPUs (Intel Xeon).", "Together these used 5.1 vCPU-minutes."]}}